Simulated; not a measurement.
{"formula": "AgS2Cl", "space_group": "C2/m", "property": "relaxed structure and formation energy", "method": {"name": "r²SCAN+rVV10", "program": "dft", "known_error": "On layered crystals in our tests, it missed measured formation enthalpies by 0.08 eV per atom and volumes by 1.9% on average. Its competing phases and elements may have used any of our builds. Put on one zero, their energies agreed within 0.13 meV per atom in nine of ten, but about one magnetic run in fifty ended in another state."}, "notes": ["The hull is built from a list of measured and predicted phases of these elements, in the same method. Most of those were relaxed by a learned potential and then loosely by DFT, which in a few left the potential's cell as it was.", "In our tests the cohesive energies of 22 transition metals missed by 0.4 eV per atom on average, and a compound carries its elements' errors in proportion.", "A label such as Ag1 counts that element's sites, in the structure's order.", "The formation energy is relative to fcc Ag, orthorhombic S₈ and Cl₂ molecules.", "r²SCAN+rVV10 puts Cu's and Ag's filled d levels too high, so such a compound's gap is typically 0.6 to 1.1 eV too narrow, and can close."], "caution": "Some of these results are doubtful; see the notes after them.", "values": {"formation_energy_eV_per_atom": -0.3, "energy_above_hull_meV_per_atom": 37, "cohesive_energy_eV_per_atom": 2.96, "band_gap_eV": 0.53, "gap_is_direct": false, "least_direct_gap_eV": 0.7, "density_g_per_cm3": 3.85, "volume_Å3_per_atom": 22.38, "magnetic_order": "none", "dimensions_of_bonding": 2, "is_polar": false, "nearest_neighbours_Å": {"S–S": 1.91, "Ag–Cl": 2.47, "Ag–S": 2.64}, "neighbours": {"Ag1": "2 S at 2.64 Å and 4 Cl at 2.70 Å [AgS₂Cl₄ octahedron, angles 85 to 95°]", "Ag2": "2 Cl at 2.47 Å (180° apart) and 4 S at 2.81 Å [AgCl₂S₄ octahedron, angles 83 to 97°]", "S1": "1 S at 1.91 Å and 2 Ag at 2.81 Å", "S2": "1 S at 1.91 Å and 1 Ag at 2.64 Å (S–S–Ag 107°)", "Cl": "3 Ag (1 at 2.47 and 2 at 2.70 Å)"}, "shortest_distances_of_other_pairs_Å": {"Ag–Ag": 3.92}, "lowest_mixture_of_other_formulas": [{"formula": "AgCl", "space_group": "Fm-3m", "share_of_atoms": 0.5, "formation_energy_eV_per_atom": -0.673, "structure_is_from": "the Materials Project"}, {"formula": "S", "share_of_atoms": 0.5}], "energy_above_that_mixture_meV_per_atom": 37}, "structure": {"cell": {"a": 13.352, "b": 3.919, "c": 7.434, "beta": 113.02}, "sites": [["Ag", "2a", 0, 0, 0], ["Ag", "2d", 0, 0.5, 0.5], ["S", "4i", 0.1568, 0, 0.5321], ["S", "4i", 0.1881, 0, 0.3025], ["Cl", "4i", 0.411, 0, 0.1398]], "relaxed_in": "r²SCAN+rVV10", "before_relaxation": {"source": "a calculated one from the Alexandria database", "space_group": "P-1", "cell": {"a": 4.017, "b": 7.388, "c": 7.586, "alpha": 113.05, "beta": 91.03, "gamma": 104.78}, "sites": [["Ag", "1a", 0, 0, 0], ["Ag", "1f", 0.5, 0, 0.5], ["S", "2i", 0.1735, 0.3323, 0.54], ["S", "2i", 0.1862, 0.3763, 0.3083], ["Cl", "2i", 0.414, 0.847, 0.148]]}}, "notes_on_the_results": {"notes": ["DFT reaches this structure both by itself and after a learned potential has taken the relaxation's first steps. No distortion of lower symmetry was looked for, except any that an order of spins or orbitals brings, so the crystal may be unstable against one.", "With a gap as narrow as this crystal's, r²SCAN+rVV10 can put the wrong valley lowest, as it does in Ge.", "The crystal's relaxation began in space group P-1 with 8 atoms in the primitive cell, and ended within 0.03 Å of the higher symmetry of space group C2/m.", "Through its 2 S and 4 Cl, Ag1 shares edges with 2 Ag, and corners with 4 Ag (Ag–Cl–Ag 109°). Through its 4 S and 2 Cl, Ag2 shares edges with 2 Ag, and corners with 4 Ag (Ag–Cl–Ag 109°).", "The strongest bonds, judged by their lengths, form layers, and the shortest contact between those is S–S at 2.77 Å.", "No other structure of this formula was found to lie lower.", "No moments survive from a start with parallel spins.", "The band gap is indirect, from the zone-boundary point k = (1, 0, 0) to the zone-boundary point k = (0, 0, 0.5). The least direct gap lies at a point near k = (0.5, 0, 0.3). Here k is in the reciprocal axes of the conventional cell."]}, "run_times": {"relaxation_and_ground_state": ["The learned potential PET-MAD, first guess at the structure, which DFT may not use (8 atoms): 10 s on 4 vCPUs (AMD EPYC).", "r²SCAN+rVV10 single point, 3 runs (8 atoms): from 7 s (72 k-points, spin-polarised) to 10 s (288 k-points) on 16 vCPUs (Intel Xeon), summing to 25 s.", "r²SCAN+rVV10 single point (8 atoms, 54 k-points, spin-polarised): 24 s on 4 vCPUs (Intel Xeon).", "r²SCAN+rVV10 relaxation, 4 runs (8 atoms): from 5 s (72 k-points, 2 steps) to 22 s (240 k-points, 6 steps) on 16 vCPUs (Intel Xeon), summing to 60 s.", "r²SCAN+rVV10 single point with band energies, 3 runs (8 atoms, 160 k-points): from 8 s (bands at 30 k-points) to 15 s (bands at 371 k-points) on 16 vCPUs (Intel Xeon), summing to 34 s.", "Together these used 34 vCPU-minutes."]}}